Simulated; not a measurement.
{"formula": "YIn3S6", "space_group": "P2_1/m", "property": "elastic stiffness", "method": {"name": "r²SCAN, from the stresses under strains of about 1% with the atoms relaxed, at 0 K", "program": "dft", "known_error": "In our tests of r²SCAN on semiconductors and insulators without moments, the bulk modulus was typically 6% from the measured one (167 crystals), and the shear modulus 4%, mostly too high (57)."}, "notes": ["The constants are the independent ones, in Voigt's notation, with x along a and y in the plane of a and b.", "The first three moduli are a polycrystal's, as Hill's means of Reuss's and Voigt's bounds, and they give the sound speeds and the Debye temperature. The hydrostatic bulk modulus is a single crystal's, in the limit of zero pressure. The minimum conductivity is Cahill's estimate of what vibrations alone would carry in the same solid fully disordered, at high temperature, and isn't the crystal's.", "An elastically stable crystal can still have unstable vibrations.", "The remaining notes are on the crystal's structure and ground state.", "The gap in r²SCAN is typically 20 to 30% too narrow, by our tests."], "structure": {"cell": {"a": 10.85, "b": 3.852, "c": 11.221, "beta": 111.95}, "sites": [["Y", "2e", 0.2019, 0.25, 0.051], ["In", "2e", 0.334, 0.25, 0.4387], ["In", "2e", 0.5962, 0.25, 0.1692], ["In", "2e", 0.9824, 0.25, 0.7048], ["S", "2e", 0.1049, 0.25, 0.4515], ["S", "2e", 0.2396, 0.25, 0.7976], ["S", "2e", 0.5616, 0.25, 0.3961], ["S", "2e", 0.5895, 0.25, 0.9283], ["S", "2e", 0.7606, 0.25, 0.7449], ["S", "2e", 0.9631, 0.25, 0.101]], "relaxed_in": "r²SCAN", "starting_structure": "a calculated one from the Alexandria database"}, "values": {"bulk_modulus_GPa": 70.8, "shear_modulus_GPa": 30.9, "young_modulus_GPa": 81.0, "poisson_ratio": 0.31, "elastically_stable": true, "elastic_constants_GPa": {"C11": 125, "C12": 56.6, "C13": 51.8, "C22": 136, "C23": 37.1, "C33": 98.8, "C44": 20.6, "C55": 33.2, "C66": 34.6, "C15": 6.1, "C25": 2.2, "C35": 7.4, "C46": 1.7}, "density_g_per_cm3": 4.78, "hydrostatic_bulk_modulus_GPa": 69.2, "bulk_modulus_bounds_GPa": [69.2, 72.3], "shear_modulus_bounds_GPa": [29.9, 32.0], "universal_anisotropy_index": 0.39, "bulk_over_shear_modulus": 2.29, "young_moduli_along_x_y_z_GPa": [86.5, 108, 74.9], "linear_compressibilities_along_x_y_z_per_TPa": [3.37, 4.08, 7.01], "longitudinal_sound_speed_km_per_s": 4.84, "transverse_sound_speed_km_per_s": 2.54, "mean_sound_speed_km_per_s": 2.85, "debye_temperature_K": 304, "minimum_lattice_thermal_conductivity_W_per_m_K": 0.71}, "measured": ["Measured on YIn3S6 (orthorhombic, Pbam): density 4.38 g/cm³ (directly measured density)."], "ground_state": {"method": "r²SCAN", "program": "dft", "energy_above_hull_meV_per_atom": 34, "magnetic_order": "none"}, "run_times": {"this_property": ["r²SCAN relaxation in a fixed cell for the elastic constants, 9 runs (20 atoms, 48 k-points): from 14 s (3 steps) to 28 s (5 steps) on 16 vCPUs (AMD EPYC), summing to 3.4 min."]}}